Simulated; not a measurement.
{"formula": "KFeIrP2", "space_group": "I-4m2", "property": "Mössbauer parameters", "of": {"nucleus": "193Ir"}, "method": {"name": "r²SCAN", "program": "dft", "known_error": "These runs use the DFT code's usual PAW data, as the ground state did."}, "notes": ["The hyperfine field rests on the calculated magnetic order, leaves out its orbital and dipolar parts, which can be as large, and isn't given as a value. It has hardly been tested at this nucleus, and may be several times off.", "Spin–orbit coupling is left out, which can move the gradients at and beside Ir. In our tests it moved some heavy elements' by next to nothing, and Bi's in Bi₂Se₃ by over half.", "The gradients are those of the magnetic state, whose order, uneven filling of the orbitals or slight distortion can give a site a gradient or an asymmetry that the structure's symmetry forbids.", "The line was fitted to shifts from −2.26 to +0.26 mm/s, so one outside that range may be further off.", "The remaining notes are on the crystal's structure and ground state.", "r²SCAN can give a metal moments that are too large, or that the real one lacks, and can choose the wrong order."], "caution": "The crystal's structure or ground state is in some doubt; see the notes after the results.", "structure": {"cell": {"a": 3.881, "c": 13.096}, "sites": [["K", "2a", 0, 0, 0], ["Fe", "2c", 0, 0.5, 0.25], ["Ir", "2d", 0, 0.5, 0.75], ["P", "4e", 0, 0, 0.3446]], "relaxed_in": "r²SCAN", "starting_structure": "a calculated one from the Alexandria database"}, "values": {"sites": {"Ir": {"isomer_shift_mm_per_s": 0.32, "quadrupole_splitting_mm_per_s": 2.86, "Vzz_1e21_V_per_m2": 18.6, "asymmetry": 0.02, "Vzz_axis": "along c", "contact_hyperfine_field_T": null}}}, "ground_state": {"method": "r²SCAN", "program": "dft", "energy_above_hull_meV_per_atom": null, "magnetic_order": "antiferromagnetic"}, "notes_on_the_results": {"notes": ["The parameters are for atoms at rest. Velocities are for the γ ray of 73 keV. The splitting has the sign of eQVzz, for the ground level's tabulated quadrupole moment Q of +751 mb (Stone, IAEA, INDC(NDS)-0833, 2021).", "At Ir the calculation gives a contact hyperfine field of size 1.1 T.", "By Löwdin's projections in the DFT code, Ir's d orbitals hold 8.08 electrons, and dxy + dx²−y² − (dxz + dyz)/2 − dz² is −0.16, with z along the axis of Vzz. These counts move charge from anions to cations, so they compare only between sites with like neighbours, and to about 0.03 electron. A positive imbalance makes Vzz more positive, but uneven p orbitals, which aren't counted, often outweigh it.", "The isomer shift is against Ir metal, from the density at the nucleus by a straight line that is fitted to the measured shifts of 7 sites. So few sites make the known error itself unsure, and five of them are complex ions, which we calculated in salts of our own choice.", "The remaining notes are on the crystal's structure and ground state.", "The ground state's bands, in r²SCAN, touch or overlap only slightly, and that functional can close a real gap.", "We don't give the energy above the hull, which is in doubt."]}, "run_times": {"this_property": ["r²SCAN single point with electric field gradients, 3 runs (10 atoms, 2,160 k-points, spin-polarised): 54 s to 2.7 min each on 16 vCPUs (Intel Xeon), summing to 6.0 min.", "r²SCAN search for the lowest filling of the orbitals with electric field gradients (10 atoms, 2,160 k-points, spin-polarised): 3.1 min on 16 vCPUs (Intel Xeon).", "r²SCAN single point with electric field gradients on a coarser k-mesh as a check, 3 runs (10 atoms, 900 k-points, spin-polarised): 2.0 to 2.4 min each on 4 vCPUs (Intel Xeon), summing to 6.8 min.", "r²SCAN search for the lowest filling of the orbitals with electric field gradients on a coarser k-mesh as a check (10 atoms, 900 k-points, spin-polarised): 4.5 min on 4 vCPUs (Intel Xeon).", "r²SCAN single point (10 atoms, 200 k-points, spin-polarised): 90 s on 4 vCPUs (Intel Xeon).", "Together these used 3.3 vCPU-hours."]}}